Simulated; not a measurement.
{"property": "migration barrier of a dopant or an impurity", "host": "Si3N4", "host_structure": "β-phase", "guest": "As", "defect": "interstitial As", "charge": 1, "unpaired_electrons": 0, "choice_of_charge": "A rough first look in r²SCAN tried the charges +5, +3, +1 and −1, and set aside +5, for which it had no lowest form that held its carriers. This one was taken as the lowest of the rest over part of the gap. It needn't be the stable one at a given Fermi level.", "definition": "The highest point of the lowest path that was found on which the guest can travel without end in at least one direction, counted from the defect's lowest form (a form is a relaxed local minimum), at a fixed charge and spin. As for diffusion in equilibrium, the path needn't pass through that form, though a guest that starts there has to get out of it first. The guest may take a host atom's site while that atom stays beside it (within 3.3 Å for the lowest form, unless the path has a lower one, and about 4.3 Å on the way, or 0.3 Å more in the larger cell). It leaves out the energy to form the defect, and any trapping at others.", "method": "Plane-wave PAW DFT in our DFT code, on the host's r²SCAN lattice, with the supercell fixed and all atoms free. Forms were relaxed from many starts and joined by climbing-image elastic bands, in r²SCAN at 420 eV, in 126 sites with one mean-value k-point. The search then went on from its low forms and hops in 280 sites with the Γ point. In all it took 89 relaxations and 63 bands in r²SCAN. r²SCAN's barrier is from single points on the deciding structures, at 520 eV with one mean-value k-point. HSE06's adds to each of those the change from r²SCAN to HSE06 in the 126-site cell, where both relaxed the forms and the bands. HSE06 had no search of its own. The barrier has no spin polarisation. Single points at 420 eV, with the searches' k-points, then tested the lowest form and the highest saddle against r²SCAN's triplet and, if that lay under 2.5 eV above, against a start with opposite spins. Warnings about magnetism can come from those. A charged cell has a uniform background, and no correction, which would nearly cancel in a barrier. There is no zero-point, thermal, spin–orbit or added dispersion term.", "known_errors": "Against measured barriers of interstitials, r²SCAN missed 13 in covalent semiconductors, mostly silicon, by 0.11 eV on average (at worst 0.75 too low); 5 of H, Li and He in TiO₂, SnO₂ and In₂O₃ by 0.42 eV on average (at worst 1.15 too low); and 10 loosely measured ones, most in nitrides, by 0.43 eV on average (at worst 1.15 too low). HSE06 did about as well. None was of a halogen or in HfO₂, ZrO₂ or Al₂O₃, and a measured barrier can include trapping or be along a harder direction. The search can miss a lower form or path. A second one, with other random starts and twice the effort, moved 3 of 97 barriers by over 0.1 eV. VASP, on the same structures, came within 0.02 eV of 18 r²SCAN barriers of closed-shell defects in hosts with a gap, on average, and 0.11 at worst.", "migration_barrier_eV": {"r2SCAN": 0.01, "HSE06": 0.0}, "r2SCAN_barrier_is_for_travel": "along [0 0 1]", "directions": {"about": "These are r²SCAN's as relaxed, and those by extent count from form A. Directions and planes are in the conventional cell, and stand for their equivalents, which together may span more dimensions than one path does. All but the lowest had a lighter search, and so are upper bounds.", "r2SCAN_barriers_by_extent_of_travel_eV": {"along [0 0 1]": 0.0}}, "path": {"about": "Structures and energies here are r²SCAN's as relaxed, before the final single points, and energies count from form A. A letter stands for all of a form's copies by symmetry, and a hop may be taken either way. Up to five of the lowest forms are listed, with those on the path. Other atoms than those named may lie well off their sites.", "forms": {"A": {"r2SCAN_energy_eV": 0.0, "is": "As between the sites. Nearest to the guest are 3 N at 2.35 Å, 3 Si at 2.80 Å and at least 6 N at 2.86 to 2.90 Å."}, "B": {"r2SCAN_energy_eV": 0.0, "is": "As between the sites. Nearest to the guest are 6 N at 2.50 to 2.56 Å and at least 6 Si at 2.84 to 2.86 Å."}, "C": {"r2SCAN_energy_eV": 4.39, "is": "As between the sites. Nearest to the guest are 2 N at 1.76 to 1.95 Å and 1 Si at 2.17 Å."}, "D": {"r2SCAN_energy_eV": 5.95, "is": "As between the sites. Nearest to the guest are 4 N at 2.06 to 2.23 Å, 2 Si at 2.19 to 2.20 Å and 2 Si at 2.47 Å."}}, "hops": [{"hop": 1, "between": ["A", "A"], "largest_moves": "As by 1.4 Å", "r2SCAN_energies_along_it_eV": [0.0, 0.0, 0.0, 0.0, 0.0], "is_the_highest": true}], "a_sequence_of_hops_that_repeats": [1], "at_the_highest_saddle": "Nearest to the guest are 6 N at 2.52 to 2.53 Å and at least 6 Si at 2.85 to 2.86 Å."}, "r2SCAN_as_relaxed_by_sites_in_the_supercell_eV": {"126": 0.01, "280": 0.0, "126, for the larger cell's form and saddle": 0.01}, "structures": {"about": "The cells are the host's r²SCAN ones. The atoms are those within 4.5 Å of the guest, in Å from it, as r²SCAN relaxed them. The saddle needn't lie beside the lowest form.", "space_group": "P6_3/m (176)", "conventional_cell_ang": [[7.605, 0.0, 0.0], [-3.803, 6.587, 0.0], [0.0, 0.0, 2.906]], "supercell_ang": [[0.0, 0.0, 14.528], [15.211, 0.0, 0.0], [-7.606, 13.173, 0.0]], "lowest_form": ["As 0.00 0.00 0.00", "N 2.35 -0.18 0.04", "N -1.33 -1.94 0.04", "N -1.02 2.12 0.04", "Si 0.26 -2.79 0.04", "Si 2.29 1.62 0.04", "Si -2.54 1.17 0.04", "N 1.06 -2.26 -1.40", "N -2.49 0.21 -1.40", "N 1.42 2.05 -1.40", "N 1.06 -2.26 1.49", "N -2.48 0.21 1.49", "N 1.42 2.05 1.49", "Si 2.43 -1.17 -1.43", "Si -0.20 2.69 -1.43", "Si -2.23 -1.52 -1.43", "Si 2.43 -1.17 1.51", "Si -2.23 -1.52 1.51", "Si -0.20 2.69 1.51", "N 2.38 -0.20 -2.86", "N -1.36 -1.96 -2.86", "N -1.01 2.16 -2.86", "N 2.37 -0.20 2.94", "N -1.36 -1.95 2.94", "N -1.01 2.16 2.94", "Si 0.21 -2.68 -2.87", "Si 2.22 1.53 -2.87", "Si -2.43 1.16 -2.87", "Si 2.22 1.53 2.95", "Si 0.22 -2.69 2.95", "Si -2.43 1.16 2.95", "N -0.01 -4.45 0.04", "N 3.86 2.22 0.04", "N -3.85 2.24 0.04"], "highest_saddle": ["As 0.00 0.00 0.00", "N -1.38 -2.00 -0.68", "N 2.42 -0.19 -0.68", "N -1.04 2.19 -0.68", "N 1.38 2.00 0.71", "N -2.42 0.19 0.71", "N 1.04 -2.19 0.71", "Si 2.26 1.57 -0.74", "Si -2.49 1.17 -0.74", "Si 0.23 -2.74 -0.74", "Si 2.49 -1.17 0.77", "Si -2.26 -1.57 0.77", "Si -0.23 2.74 0.77", "N 1.39 2.00 -2.17", "N 1.04 -2.21 -2.17", "N -2.43 0.21 -2.17", "N 2.43 -0.21 2.20", "N -1.03 2.20 2.20", "N -1.39 -2.00 2.20", "Si -2.22 -1.52 -2.17", "Si 2.42 -1.16 -2.17", "Si -0.21 2.68 -2.17", "Si 2.22 1.52 2.20", "Si -2.42 1.16 2.20", "Si 0.21 -2.68 2.20", "N 2.38 -0.20 -3.61", "N -1.37 -1.96 -3.61", "N -1.01 2.16 -3.61", "N 1.37 1.96 3.64", "N -2.38 0.20 3.64", "N 1.01 -2.17 3.64", "N 3.84 2.21 -0.72", "N -3.83 2.22 -0.72", "N 0.00 -4.43 -0.72", "N 3.83 -2.22 0.74", "N -3.84 -2.21 0.74", "N 0.00 4.43 0.74"]}, "warnings_in_any_run_including_those_set_aside": {"cutoff_below_recommended": "The cutoff of 420 eV is below the recommended 500 eV.", "barrier_in_doubt": "The path is highest at an end point, so it has no barrier, to the accuracy of force_tolerance.", "neb_end_point": "The first end point is at least 0.744 eV higher than another geometry on the same side of the energy maximum, so the barrier from this end point is underestimated.", "lost_moment": "An atom or the cell lost its initial magnetic moment."}, "run_times": ["a first look at one charge, with several r²SCAN relaxations side by side, in our DFT code (127 atoms): 363 s on 16 vCPUs (AMD EPYC).", "a stretch of the search, which is many r²SCAN relaxations and elastic bands, in our DFT code, 4 runs (127 to 281 atoms): 922 to 6,993 s each on 16 vCPUs (AMD EPYC).", "r²SCAN single point, in our DFT code, 2 runs (127 atoms): 26 to 37 s each on 16 vCPUs (AMD EPYC).", "r²SCAN single point, at the higher cutoff and on the finer mesh, in our DFT code, 2 runs (281 atoms): 41 to 50 s each on 16 vCPUs (AMD EPYC).", "relaxations in r²SCAN and then in HSE06, in our DFT code (127 atoms): 104 s on 16 vCPUs (AMD EPYC).", "elastic bands in r²SCAN and then in HSE06, with their ends' relaxations, in our DFT code (127 atoms): 360 s on 16 vCPUs (AMD EPYC).", "HSE06 single point, in our DFT code (127 atoms): 57 s on 16 vCPUs (AMD EPYC).", "r²SCAN single points that test a closed shell against spin-polarised states, in our DFT code (281 atoms): 300 s on 16 vCPUs (AMD EPYC).", "r²SCAN and HSE06 single points that test a closed shell against spin-polarised states, in our DFT code, 2 runs (127 atoms): 367 to 461 s each on 16 vCPUs (AMD EPYC)."]}